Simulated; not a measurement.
{"formula": "CsBa2SnS4", "space_group": "Cmcm", "property": "optical response and colour of a metal", "method": {"name": "r²SCAN+rVV10", "program": "dft", "known_error": "In our tests on 21 metals, its reflectance near 633 nm missed the measured one by 4 percentage points in the median, but by 19 to 28 in copper, TiN and AuAl₂, and in an earlier test by 38 in VN."}, "notes": ["The spectrum is that of independent particles, without local fields or spin–orbit coupling. The free electrons' damping isn't calculated, but taken as 0.1 eV. The transitions between bands are smeared by 0.1 eV, and their lifetimes, which would smooth peaks and dips, are left out.", "A reflectance is a flat surface's at normal incidence, and the colour is that of its mirror reflection in daylight. They and ε are means over polarisations. The film is free-standing and has that mean ε, and the sunlight is AM1.5G. The sphere is far smaller than the wavelength, and a value for a range is a mean over photon energy. The dip is the lowest clear local minimum from 390 to 750 nm, and its place is only rough.", "The lowest plasmon is taken as the first energy at which ε₁ rises through zero with an ε₂ under 2, or under 5 if that zero is sharp. The strongest peak of energy loss can lie far higher."], "caution": "Some of these results are doubtful; see the notes after them.", "values": {"unscreened_plasma_energy_of_free_electrons_eV": 2.2, "least_unscreened_plasma_energy_over_polarisations_eV": 0.03, "polarisation_of_plasmon_and_onset": "along a", "lowest_plasmon_eV": 1.7, "interband_onset_eV": 3.52, "width_of_clear_window_above_plasmon_eV": 1.82, "reflectance_percent": {"450 nm": 15, "550 nm": 12, "633 nm": 11, "650 nm": 11}, "permittivity_at_633_nm": {"ε1": 4.0, "ε2": 0.22}, "dip_in_reflectance": {"wavelength_nm": 650, "reflectance_percent": 11}, "interband_ε2": {"0.5 eV": 0.0, "0.75 eV": 0.0, "1 eV": 0.0, "1.25 eV": 0.0, "1.5 eV": 0.0, "2 eV": 0.16, "3 eV": 0.66, "5 eV": 4.7}, "colour_CIELAB": {"L*": 42, "a*": 0, "b*": -7, "C*": 7}, "sunlight_absorbed_by_an_opaque_piece_percent": 75, "daylight_through_a_10_nm_film_percent": 93, "width_of_hyperbolic_range_eV": 1.34, "absorption_of_a_small_sphere_in_water_um2_per_um3": {"400 to 700 nm": 1.9, "700 to 1350 nm": 13}, "mean_interband_ε2_from_800_to_2500_nm": 0.0}, "structure": {"cell": {"a": 4.692, "b": 15.336, "c": 15.051}, "sites": [["Cs", "4c", 0, 0.1091, 0.25], ["Ba", "8f", 0, 0.3723, 0.042], ["Sn", "4c", 0, 0.8479, 0.25], ["S", "4a", 0, 0, 0], ["S", "4c", 0, 0.4159, 0.25], ["S", "8f", 0, 0.2524, 0.6232]], "relaxed_in": "r²SCAN+rVV10", "starting_structure": "a calculated one from the Alexandria database"}, "ground_state": {"method": "r²SCAN+rVV10", "program": "dft", "energy_above_hull_meV_per_atom": 69, "magnetic_order": "none"}, "notes_on_the_results": {"notes": ["The free electrons' plasma energy is 2.20 eV (3.8 along a, 0.0 along b and 0.1 along c). The plasmon is given for light polarised along a, where the crystal conducts best. With the transitions between bands, the lowest plasmon lies at 1.70 eV, where that polarisation's ε₁ rises through zero and ε₂, with the free electrons' part, is 0.40. By axis, the lowest plasmons are: 1.70 eV along a, none under 8 eV (a zero at 7.69 eV is too damped) along b and none under 8 eV along c.", "Up to 8 eV, the mean ε₂ of the transitions between bands has local peaks of 6.2 at 5.6 eV and 6.4 at 6.9 eV. For light polarised along a, the ε₂ of the transitions between bands first reaches 1 at 3.52 eV. It stays under 1 from the plasmon up to 3.52 eV, which is a clear window of 1.82 eV.", "At 633 nm, by axis, ε is 1.3 + 0.50i along a, 5.2 + 0.08i along b and 5.5 + 0.07i along c. Depending on the polarisation, it reflects 2% along a, 15% along b and 16% along c, a contrast of 15 points by the unrounded values.", "Between 0.5 and 5 eV, a small sphere of it in water absorbs with its most prominent peak at 1.33 eV, where its cross-section for each volume is 76 μm² per μm³ and ε is −3.4 + 0.61i for the polarisation that absorbs most. The sphere's plasmon needs ε₁ near −3.5 and a small ε₂.", "From 0.3 eV, the lowest energy that is looked at, to 1.64 eV the crystal is hyperbolic: ε₁ is negative for one polarisation and positive for another, and in both larger in size than ε₂. The loss matters least at 1.01 eV, where ε is −9.5 + 1.4i along a, 4.7 + 0.00i along b and 5.0 + 0.00i along c. Its upper end is set by the negative ε₁, and just beyond it ε is −0.34 + 0.38i along a.", "Its free electrons move almost only along one direction. Such a metal often opens a gap by a Peierls distortion, which needs a larger cell or less symmetry than the relaxation allows."]}, "run_times": {"this_property": ["r²SCAN+rVV10 single point with independent-particle optics (16 atoms, 108 k-points, 232 bands, k·p interpolation between the k-points): 92 s on 16 vCPUs (Intel Xeon)."]}}